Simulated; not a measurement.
{"fragment": "Cu(CH3)", "formula": "CuCH3", "face": "θ-CuAl₂(001)", "about": "Part of a network of reactions for the thermal atomic layer deposition of CuAl2 on itself. The slab was cut from the crystal at rev-vdW-DF2's lattice (a = 6.044, c = 4.870 Å), and is 7.1 Å thick, with its lowest 55% of atoms held and Al outermost. In rev-vdW-DF2 it had the lowest surface energy of 29 endings of 9 low-index faces that aren't polar, each in its smallest cell, at chemical potentials midway between those of the film's equilibria with its two neighbouring solids. In rev-vdW-DF2's tests of this slab with Cl, CO and an adatom, a finer k-mesh than the energies' moved an energy of adsorption by up to 0.07 eV (5.8%), a wider cell (where the site was the same) by 0.02 eV (1.8%), and more held layers by 0.10 eV (8.0%), where the percentages are of those energies' mean size. The film is taken to be this form of the crystal, though it may grow in another, or be amorphous.", "method": "Plane-wave PAW DFT. rev-vdW-DF2 made the structures and vibrations, from starts that learned potentials proposed, and r²SCAN+rVV10, optB88-vdW and RPBE are single points on those structures. optB88-vdW is close kin to rev-vdW-DF2, so their agreement shows little, and RPBE has no dispersion, so it binds large fragments too weakly. A star marks what is adsorbed. Each fragment is alone in its cell on a clean face, where a film that grows is crowded and rough. Energies are electronic, with no zero-point energy unless they say so. The slab is Al64Cu24, with its lowest 48 atoms held, in a cell of 1.46 nm² by 25 Å, with a dipole correction. Its k-mesh is 3×3 for structures and 3×3 for energies, which are extrapolated from a Gaussian smearing of 0.2 eV. Each energy had a search for lower electronic states. rev-vdW-DF2's also tested for a magnet, and the other methods have spin only where it found one. Free molecules and solids were relaxed in rev-vdW-DF2 too, in cells and meshes of their own, and each method has one cutoff for them and the slab. Atoms count as bonded within 1.22 times the sum of their covalent radii plus 0.1 Å, and hollows of different stacking aren't told apart. Wavenumbers are with the slab held still, so by the reduced mass the stretch of a bond to one of its atoms is too low, by up to about half where that atom is much the lighter.", "search": "The learned potential PET-MAD relaxed 40 starts, which were made by docking it at random sites. It then tried 16 changes to the lowest. Another learned potential relaxed 96 more starts. DFT relaxed 6 of the proposed structures.", "known_errors": ["Against 9 binding energies of H, O and small molecules on Ru, Rh and Ir, derived from measurements, the mean absolute error was 0.33 eV (29% of the mean size) in rev-vdW-DF2, 0.49 (43%) in r²SCAN+rVV10, 0.33 (29%) in optB88-vdW and 0.29 (25%) in RPBE. In rev-vdW-DF2, all of them were too strong. RPBE's error is mostly that of NH₃ and two alkanes, which it binds too weakly or not at all. In rev-vdW-DF2, 7 differences between them of over 0.2 eV (0.61 on average) were 25% off, and 100% had the right sign. So rev-vdW-DF2 missed our pass mark (0.2 eV and 25%, with differences under 50% off and 85% right in sign). Trends between faces are barely tested. No measured case had a halogen, a precursor or a large ligand, or was on Mo or a compound.", "In all 26 whole reactions that were checked against tabulated enthalpies (of metal halides, carbonyls and RuO₄), all four methods put the way from the gaseous precursor to the film too far uphill, by a mean 1.6 to 1.9 eV a molecule (47% to 57% of the mean size). Their spread doesn't show this error, and how it's shared among the steps is unknown.", "A random 75 early fragments were searched again, about three times as hard and from another seed. In rev-vdW-DF2 that found a state over 0.1 eV lower (3% of a mean formation energy) in 6 of them, by at most 0.8 eV. The larger ones among them had had about 50 to 65 starts on PET-MAD, where later ones have 112."], "first_starts_that_became_something_else_on_PET-MAD": {"Cu* + CH3*": 1}, "formation_energy_eV": {"reaction": "Cu(solid) + CH4(g) → Cu(CH3)* + 0.5 H2(g)", "rev-vdW-DF2": 0.72, "r²SCAN+rVV10": 0.85, "optB88-vdW": 0.7, "RPBE": 0.79, "range": "0.15 eV, 20% of their mean size (0.15 eV without RPBE)", "signs": "agree"}, "in_rev-vdW-DF2": {"bonded": "Cu to 4 Al and 1 Cu", "bonds_to_the_slab_Å": {"Cu1–Cu(s)": [2.41], "Cu1–Al(s)": [2.56, 2.56, 2.57, 2.57]}, "own_bonds_Å": {"Cu1–C2": 1.95, "C2–H3": 1.1, "C2–H4": 1.1, "C2–H5": 1.1}, "bader_charge_e": -0.79, "bader_charges_e": {"Cu1": -0.5, "C2": -0.26, "H3": -0.01, "H4": -0.01, "H5": -0.01}, "work_function_eV": {"clean": 4.06, "with_it": 4.32}, "d_band_centre_of_the_bonded_atoms_when_clean_eV": -3.8, "largest_move_of_a_slab_atom_Å": 0.14, "wavenumbers_cm-1": "45 50 61 120 121 151 511 621 624 1098 1390 1392 2928 3018 3019", "poses_and_their_eV_above_it_on_the_structures_mesh": [["Cu to 4 Al and 1 Cu", 0.0], ["Cu to 4 Al and 1 Cu; C to 1 Al", 0.01], ["Cu to 3 Al; C to 1 Al", 0.22], ["Cu to 3 Al; C to 1 Al", 0.32]], "structure_Å": "Cu1 0.00 0.00 1.33; C2 0.04 -0.04 3.28; H3 -0.98 0.09 3.67; H4 0.44 -1.00 3.63; H5 0.68 0.77 3.66; Cu(s) -0.01 0.01 -1.08; Al(s) 0.96 2.04 0.11; Al(s) 2.02 -0.96 0.10; Al(s) -2.03 0.99 0.11; Al(s) -0.99 -2.02 0.11"}, "run_times": ["a search for a fragment's poses with the learned potential PET-MAD (93 atoms): 284 s on 16 vCPUs (AMD EPYC).", "relaxations with a learned potential, and not DFT (93 atoms): 12 s on one shared H100.", "rev-vdW-DF2 relaxation of a slab, 7 runs (88 to 93 atoms): 45 to 404 s each on 16 vCPUs (AMD EPYC, Intel Xeon).", "rev-vdW-DF2 single point on a slab, with a search for lower electronic states, 4 runs (88 to 93 atoms): 29 to 289 s each on 16 vCPUs (AMD EPYC).", "r²SCAN+rVV10 single point on a slab, with a search for lower electronic states, 2 runs (88 to 93 atoms): 112 to 160 s each on 16 vCPUs (AMD EPYC).", "optB88-vdW single point on a slab, with a search for lower electronic states, 2 runs (88 to 93 atoms): 32 to 52 s each on 16 vCPUs (AMD EPYC).", "RPBE single point on a slab, with a search for lower electronic states, 2 runs (88 to 93 atoms): 34 to 48 s each on 16 vCPUs (AMD EPYC).", "rev-vdW-DF2 force constants of an adsorbate by finite differences in the DFT code (93 atoms): 951 s on 16 vCPUs (AMD EPYC)."]}